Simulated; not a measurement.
{"formula": "Co3(P2O7)2", "space_group": "P-1", "property": "Bader charges", "method": {"name": "r²SCAN+U (U = 2.3 eV on Co), with Bader's analysis of the density", "program": "our DFT code", "known_error": "In our tests on over 100 crystals, our DFT code's and VASP's mean charges of an element differed by 0.01 e in the median, and by about 0.3 e at most, in perchlorates, where our DFT code's match a calculation with all the electrons."}, "notes": ["Sites are numbered by element in the order of the structure's list, and are given only where an element's atoms differ by 0.05 e or more.", "A Bader charge is not an oxidation state: in a salt it's usually smaller, and in an alloy it also counts how the atoms share the space.", "Our own script averages the atoms' charges, and gives any maximum of the density on a bond between two like atoms of a non-metal or metalloid to those atoms.", "The remaining notes are on the crystal's structure and ground state.", "In our tests on oxides, the gap in r²SCAN with a U missed measured ones by 0.5 eV on average, and was about as often too wide as too narrow.", "r²SCAN+U can choose the wrong magnetic order, or give one to a crystal that really has none."], "caution": "The crystal's structure or ground state is in some doubt; see the notes after the results.", "structure": {"cell": {"a": 5.597, "b": 6.877, "c": 7.297, "alpha": 98.12, "beta": 91.21, "gamma": 108.53}, "sites": [["Co", "1a", 0, 0, 0], ["Co", "2i", 0.354, 0.5227, 0.3263], ["P", "2i", 0.0752, 0.2992, 0.6792], ["P", "2i", 0.3596, 0.6968, 0.932], ["O", "2i", 0.0115, 0.0953, 0.7439], ["O", "2i", 0.1445, 0.6631, 0.4245], ["O", "2i", 0.1527, 0.4733, 0.8584], ["O", "2i", 0.2375, 0.8545, 0.903], ["O", "2i", 0.3033, 0.3567, 0.5551], ["O", "2i", 0.4061, 0.2897, 0.1828], ["O", "2i", 0.4301, 0.6896, 0.131]], "relaxed_in": "r²SCAN+U (U = 2.3 eV on Co)", "starting_structure": "a calculated one from the Materials Project"}, "values": {"mean_charges_e": {"Co": 1.71, "P": 3.88, "O": -1.48}, "charges_of_unlike_sites_e": {"Co1": 1.53, "Co2": 1.8, "O1": -1.49, "O2": -1.39, "O3": -1.62, "O4": -1.51, "O5": -1.43, "O6": -1.42, "O7": -1.47}, "mean_basin_volumes_Å3": {"Co": 9.6, "P": 2.8, "O": 15.1}}, "ground_state": {"method": "r²SCAN+U", "program": "our DFT code", "energy_above_hull_meV_per_atom": 87, "magnetic_order": "antiferromagnetic", "kind_of_order_is_decided_in_this_method": false}, "notes_on_the_results": {"notes": ["The basins leave out 4% of the cell, where the density is under 0.001 electrons per bohr³.", "The remaining notes are on the crystal's structure and ground state.", "Another structure of this formula, one from the Materials Project in space group P2_1/c, lies 46 meV per atom below the crystal."]}, "run_times": {"this_property": ["Our DFT code, r²SCAN+U single point with Bader charges (42 atoms, 80 k-points, spin-polarised): 2.1 min on 16 vCPUs (AMD EPYC)."]}}